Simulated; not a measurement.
{"formula": "InP", "space_group": "F-43m", "property": "a dopant's or impurity's charge states, levels and formation energy", "of": {"defect": "Au on In's site"}, "series": ["Guests on In's site in InP (F-43m)", "Au on In's site in different crystals"], "results": {"r²SCAN+rVV10": {"method": {"name": "r²SCAN+rVV10 supercell at one k-point, searched from several starting structures in PBEsol, corrected for its size, and set against HSE06's band edges, with the energies of the states that are stable or nearly so from a larger supercell of 128 atoms at four k-points", "program": "VASP 6.6.1 for the supercells and the alignment of the band edges, and our DFT code for the host's permittivities, gap in HSE06 and competing phases, with our own scripts for the search, the relaxations and the size correction", "known_error": "As it's run here, against 33 measured levels of 4d and 5d metals on a site (21 in Si or Ge), this method was 0.18 eV off on average, or 14% of the gap (35% at worst), and mostly too high, where guessing mid-gap is 26% off. Any that it didn't find in the gap (5) count as at its edge. That passed our mark. The tests of the method as it's run here weren't blind: the calculation, and our rules for which values count, were refined after results on those cases had been seen, though nothing was fitted to them. Formation energies were checked only for 8 interstitial 3d metals in Si, and were 0.43 eV (16%) from measured ones on average, and mostly too low.", "formation_energies": "They are VASP's, all raised by 0.05 eV, which is our DFT code's difference from it on single points at a charge of −1, each with its own elements. That is because VASP's PAW files here are lighter."}, "values": {"host_band_gap_in_HSE06_eV": 1.42, "stable_charges": [0, -1, -2], "further_charges_may_be_stable": true, "transition_levels": [{"charges": "0/-1", "above_valence_band_eV": 0.55, "below_conduction_band_eV": 0.86}, {"charges": "-1/-2", "above_valence_band_eV": 0.97, "below_conduction_band_eV": 0.44}], "formation_energy_with_fermi_level_at_valence_band_top_eV": {"0": 1.99, "-1": 2.54, "-2": 3.52}, "formation_energy_with_fermi_level_in_mid_gap_eV": 1.84, "growth_for_these_energies": {"favours_the_defect": "most", "chemical_potentials_from_elements_at_0_K_eV": {"Au": -0.04, "In": -0.49}, "in_equilibrium_with": ["solid Au₂P₃ from the Materials Project", "solid AuIn from OQMD"]}, "unpaired_electrons": {"0": 2, "-1": 1, "-2": 0}, "capture_of_a_carrier": {"check_of_the_relaxation_energy": {"method": "r²SCAN+rVV10 in VASP, on its own structures, corrected for each cell's size", "in_the_first_supercell_at_one_k_point_eV": 0.16, "in_128_atoms_with_four_k_points_eV": 0.1, "note": "With those four the defect's level is a partly filled band, which can hide a real Jahn–Teller distortion, so that cell's value may itself be too low."}, "doubt": "In r²SCAN+rVV10 a larger supercell with four k-points makes the relaxation energy 38% lower. With those four the defect's level is a partly filled band, which can hide a real Jahn–Teller distortion, so that cell's value may itself be too low. Neither cell's value is known to be right. This capture's own is the first cell's, so it and the distance, Huang–Rhys factor, barrier and emission that go with it can't be trusted. The zero-phonon line doesn't depend on it.", "charge_before": 0, "captures": "electron", "zero_phonon_line_eV": 0.86, "relaxation_energy_eV": 0.16, "mean_phonon_energy_meV": 24, "huang_rhys_factor": null, "classical_barrier_to_nonradiative_capture_eV": null, "emission_peak_if_radiative_eV": null, "emission_width_at_300_K_eV": null}}, "bader_charges": {"method": "Bader's partition of r²SCAN+rVV10's density in our DFT code, on VASP's structures and spins, in units of e. They are usually much smaller than formal charges.", "by_the_cell's_charge": {"0": {"guest": -0.12, "atom_that_it_replaces": 0.97, "nearest_neighbours": [{"element": "P", "count": 4, "mean_charge": -0.7, "in_the_perfect_crystal": -0.97}]}, "−1": {"guest": -0.17, "atom_that_it_replaces": 0.97, "nearest_neighbours": [{"element": "P", "count": 4, "mean_charge": -0.74, "in_the_perfect_crystal": -0.97}]}, "−2": {"guest": -0.22, "atom_that_it_replaces": 0.97, "nearest_neighbours": [{"element": "P", "count": 4, "mean_charge": -0.78, "in_the_perfect_crystal": -0.97}]}}}, "second_code": {"method": "Our DFT code repeated the stable states in r²SCAN+rVV10 as single points on VASP's structures and spins, with its own PAW files and its own energies of the elements. It then searched each for a lower electronic state, with the spin free and the atoms held. The structures, the band edges, any change in a larger supercell and any hydrogen-like estimate are taken from the first calculation, so those aren't checked.", "levels_above_valence_band": {"(0/−1)": {"VASP_eV": 0.55, "dft_eV": 0.55, "difference_as_percent_of_the_gap": -0.1}, "(−1/−2)": {"VASP_eV": 0.97, "dft_eV": 0.97, "difference_as_percent_of_the_gap": -0.4}}, "formation_energy_from_the_elements_in_mid_gap": {"VASP_eV": 2.24, "dft_eV": 2.29, "difference_as_percent": 2.2}, "search_by_charge": {"0": "It found no state more than 0.05 eV lower.", "−1": "It found no state more than 0.05 eV lower.", "−2": "It found no state more than 0.05 eV lower."}}, "g0w0": {"method": "Our DFT code ran G₀W₀ from r²SCAN, without spin–orbit coupling, on the host's own cell, with a k-mesh of 4×4×4, and on the defect's closed shells, with the supercell's 54 sites and one k-point. A closed shell's quasiparticle gives the level with the atoms held, and our own code corrects that for the cell's size, taking its charge as a point. VASP's energy of the relaxation that follows is added where an electron leaves, and subtracted where one arrives. A level that takes several electrons at once is the mean of its steps. These levels weren't converged in the cell's size or checked against measurements, and a d or f level can depend strongly on the functional from which G₀W₀ starts.", "host's_gap_eV": 1.41, "levels": {"(−1/−2)": {"r²SCAN+rVV10's_level_as_percent_of_HSE06's_gap": 69, "G₀W₀'s_level_above_its_valence_band_eV": 0.95, "as_percent_of_its_gap": 67, "steps": [{"from_charge": -2, "to_charge": -1, "G₀W₀'s_level_with_the_atoms_held_eV": 0.99, "r²SCAN+rVV10's_relaxation_energy_eV": 0.1, "change_in_a_larger_supercell_eV": -0.15}]}}}}, "HSE06": {"method": {"name": "HSE06 supercell at one k-point, with the atoms relaxed from where r²SCAN+rVV10 left them after a search in PBEsol, and from its own state with a further hole, and corrected for its size, with r²SCAN+rVV10's changes of energy in a larger supercell of 128 atoms at four k-points", "program": "Our DFT code, after the semilocal runs in VASP 6.6.1, with our own scripts for the search, the relaxations and the size correction", "known_error": "As it's run here, against 33 measured levels of 4d and 5d metals on a site (21 in Si or Ge), this method was 0.12 eV off on average, or 10% of the gap (32% at worst), and mostly too high, where guessing mid-gap is 26% off. Any that it didn't find in the gap (6) count as at its edge. That passed our mark. The tests of the method as it's run here weren't blind: the calculation, and our rules for which values count, were refined after results on those cases had been seen, though nothing was fitted to them."}, "values": {"host_band_gap_eV": 1.42, "stable_charges": [0, -1, -2], "further_charges_may_be_stable": true, "transition_levels": [{"charges": "0/-1", "above_valence_band_eV": 0.46, "below_conduction_band_eV": 0.95}, {"charges": "-1/-2", "above_valence_band_eV": 0.88, "below_conduction_band_eV": 0.54}], "capture_of_a_carrier": {"check_of_the_relaxation_energy": {"method": "r²SCAN+rVV10 in VASP, on its own structures, corrected for each cell's size", "in_the_first_supercell_at_one_k_point_eV": 0.11, "in_128_atoms_with_four_k_points_eV": 0.09, "note": "With those four the defect's level is a partly filled band, which can hide a real Jahn–Teller distortion, so that cell's value may itself be too low."}, "charge_before": -2, "captures": "hole", "zero_phonon_line_eV": 0.88, "relaxation_energy_eV": 0.13, "mean_phonon_energy_meV": 24, "huang_rhys_factor": 5.5, "classical_barrier_to_nonradiative_capture_eV": 1.03, "emission_peak_if_radiative_eV": 0.74, "emission_width_at_300_K_eV": 0.2}}}, "DD-RSH-CAM": {"method": {"name": "DD-RSH-CAM supercell at one k-point, with the atoms relaxed from where r²SCAN+rVV10 left them after a search in PBEsol, and from its own state with a further hole, and corrected for its size, with r²SCAN+rVV10's changes of energy in a larger supercell of 128 atoms at four k-points", "program": "Our DFT code, after the semilocal runs in VASP 6.6.1, with our own scripts for the search, the relaxations and the size correction", "known_error": "As it's run here, against 31 measured levels of 4d and 5d metals on a site (21 in Si or Ge), this method was 0.17 eV off on average, or 13% of the gap (32% at worst), and mostly too high, where guessing mid-gap is 25% off. Any that it didn't find in the gap (6) count as at its edge. That passed our mark. It gave no value for 2 more. The tests of the method as it's run here weren't blind: the calculation, and our rules for which values count, were refined after results on those cases had been seen, though nothing was fitted to them."}, "values": {"host_band_gap_eV": 1.45, "stable_charges": [0, -1, -2], "further_charges_may_be_stable": true, "transition_levels": [{"charges": "0/-1", "above_valence_band_eV": 0.52, "below_conduction_band_eV": 0.93}, {"charges": "-1/-2", "above_valence_band_eV": 0.92, "below_conduction_band_eV": 0.53}], "capture_of_a_carrier": {"check_of_the_relaxation_energy": {"method": "r²SCAN+rVV10 in VASP, on its own structures, corrected for each cell's size", "in_the_first_supercell_at_one_k_point_eV": 0.11, "in_128_atoms_with_four_k_points_eV": 0.09, "note": "With those four the defect's level is a partly filled band, which can hide a real Jahn–Teller distortion, so that cell's value may itself be too low."}, "charge_before": -2, "captures": "hole", "zero_phonon_line_eV": 0.92, "relaxation_energy_eV": 0.13, "mean_phonon_energy_meV": 24, "huang_rhys_factor": 5.5, "classical_barrier_to_nonradiative_capture_eV": 1.17, "emission_peak_if_radiative_eV": 0.79, "emission_width_at_300_K_eV": 0.2}}}}, "agreement": "The functionals r²SCAN+rVV10, HSE06 and DD-RSH-CAM agree that this defect can turn negative (an acceptor level), and that it is stable at a charge of 0, −1 and −2. A level counts here however deep it is, and needn't dope the crystal. Further charges may be stable in each. Of the levels that can be compared, (0/−1) differs most: r²SCAN+rVV10, HSE06 and DD-RSH-CAM put it 39%, 32% and 36% of the way up their gaps, and differ by 7% of the gap. These results aren't independent: the hybrids start from r²SCAN+rVV10's structures and spins, from each other's, or from their own with a further hole, and try no other charge, and r²SCAN+rVV10 takes HSE06's band edges.", "formation_energy_from_the_elements_in_mid_gap": {"about": "The guest comes from its element at 0 K, and any atom that it replaces returns to its own, so no compound limits their chemical potentials. The Fermi level is in the middle of HSE06's gap, and each method has its own lowest charge there. The elements have r²SCAN's structures and magnetic orders in each method, but for weak moments and moves worth under 0.05 eV, and any change that r²SCAN found in a larger supercell is added in each, unless the notes on HSE06 say otherwise. Unless it's noted otherwise, the r²SCAN and rev-vdW-DF2 values are VASP's, shifted by our DFT code's difference from it on single points in r²SCAN. The HSE06 value comes from the same code and supercells as its levels, with no dispersion forces. The rev-vdW-DF2 value comes from single points in VASP on r²SCAN's structures and spins, at each charge within 0.5 eV of the lowest in r²SCAN. HSE06's and rev-vdW-DF2's formation energies haven't been checked against measurements.", "r²SCAN+rVV10": {"program": "VASP, shifted towards our DFT code", "charge": -1, "energy_eV": 2.29}, "HSE06": {"program": "our DFT code", "charge": -1, "energy_eV": 2.3, "by_charge_with_fermi_level_at_valence_band_top_eV": {"0": 2.55, "−1": 3.01, "−2": 3.89}}, "rev-vdW-DF2": {"program": "VASP, shifted towards our DFT code", "charge": -1, "energy_eV": 1.81}, "agreement": {"on_the_sign": "they agree", "spread_eV": 0.49, "spread_as_percent_of_the_mean_size": 23}}, "explaining_quantities": {"about": "These are for the first supercell, and the charges that came out stable, except those whose energy is only an estimate. Each functional relaxes from the last one's structure, and stops once it's predicted to gain under 8 meV more (16 in r²SCAN, after its first step), so distances may be a few hundredths of an Å off its own minimum, or still the last one's. One k-point can split bonds that should be equal, by as much as 6% for a soft centre in a narrow gap, and so a splitting of that size doesn't show a real distortion. A guest's move off its site may be false too. Orbitals are Kohn–Sham ones at the supercell's one k-point, which misses the band edges, and count from that functional's own valence-band top with no correction for the cell's charge, so they aren't transition levels. The nearest atoms needn't all be bonded.", "host_band_edges_on_r²SCAN+rVV10's_structure_with_the_mean_potentials_aligned": {"r²SCAN+rVV10": {"valence_band_top_eV": 0.0, "conduction_band_bottom_eV": 1.06}, "HSE06": {"valence_band_top_eV": -0.24, "conduction_band_bottom_eV": 1.18}}, "host_static_permittivity_in_r²SCAN_principal_values": [12.5, 12.5, 12.5], "r²SCAN+rVV10": {"moments_and_shares": "within VASP's atomic spheres", "nearest_atoms_of_the_replaced_atom_Å": {"P": [2.54, 2.55, 2.55, 2.55]}, "by_charge": {"0": {"nearest_atoms_Å": {"P": [2.41, 2.42, 2.47, 2.48]}, "guest_off_its_site_Å": 0.09, "largest_move_of_a_host_atom_Å": 0.13, "the_cell's_moment_μB": 2, "moment_on_the_guest_μB": 0.29, "highest_filled_orbital": {"eV": 0.11, "percent_on_the_guest": 13}, "lowest_empty_orbital": {"eV": 0.25, "percent_on_the_guest": 29}}, "-1": {"nearest_atoms_Å": {"P": [2.42, 2.42, 2.45, 2.45]}, "guest_off_its_site_Å": 0.03, "largest_move_of_a_host_atom_Å": 0.13, "the_cell's_moment_μB": 1, "moment_on_the_guest_μB": 0.16, "highest_filled_orbital": {"eV": 0.26, "percent_on_the_guest": 20}, "lowest_empty_orbital": {"eV": 0.6, "percent_on_the_guest": 28}}, "-2": {"nearest_atoms_Å": {"P": [2.42, 2.42, 2.44, 2.45]}, "guest_off_its_site_Å": 0.02, "largest_move_of_a_host_atom_Å": 0.14, "the_cell's_moment_μB": 0, "highest_filled_orbital": {"eV": 0.57, "percent_on_the_guest": 29}, "lowest_empty_orbital": {"eV": 2.19, "percent_on_the_guest": 0}}}}, "HSE06": {"moments_and_shares": "Hirshfeld's and Voronoi's, in our DFT code", "nearest_atoms_of_the_replaced_atom_Å": {"P": [2.54, 2.55, 2.55, 2.55]}, "by_charge": {"+1": {"is_settled": false, "nearest_atoms_Å": {"P": [2.41, 2.42, 2.47, 2.47]}, "guest_off_its_site_Å": 0.09, "largest_move_of_a_host_atom_Å": 0.14, "the_cell's_moment_μB": 1, "moment_on_the_guest_μB": 0.26, "highest_filled_orbital": {"eV": -0.22, "percent_on_the_guest": 13}, "lowest_empty_orbital": {"eV": 0.33, "percent_on_the_guest": 10}}, "0": {"nearest_atoms_Å": {"P": [2.42, 2.43, 2.5, 2.5]}, "guest_off_its_site_Å": 0.11, "largest_move_of_a_host_atom_Å": 0.12, "the_cell's_moment_μB": 2, "moment_on_the_guest_μB": 0.4, "highest_filled_orbital": {"eV": 0.02, "percent_on_the_guest": 6}, "lowest_empty_orbital": {"eV": 0.59, "percent_on_the_guest": 20}}, "-1": {"nearest_atoms_Å": {"P": [2.44, 2.44, 2.46, 2.46]}, "guest_off_its_site_Å": 0.04, "largest_move_of_a_host_atom_Å": 0.13, "the_cell's_moment_μB": 1, "moment_on_the_guest_μB": 0.22, "highest_filled_orbital": {"eV": 0.17, "percent_on_the_guest": 12}, "lowest_empty_orbital": {"eV": 0.93, "percent_on_the_guest": 20}}, "-2": {"nearest_atoms_Å": {"P": [2.43, 2.43, 2.45, 2.46]}, "guest_off_its_site_Å": 0.01, "largest_move_of_a_host_atom_Å": 0.12, "the_cell's_moment_μB": 0, "highest_filled_orbital": {"eV": 0.49, "percent_on_the_guest": 18}, "lowest_empty_orbital": {"eV": 2.64, "percent_on_the_guest": 0}}}}, "DD-RSH-CAM": {"moments_and_shares": "Hirshfeld's and Voronoi's, in our DFT code", "nearest_atoms_of_the_replaced_atom_Å": {"P": [2.54, 2.55, 2.55, 2.55]}, "by_charge": {"+1": {"is_settled": false, "nearest_atoms_Å": {"P": [2.41, 2.42, 2.47, 2.48]}, "guest_off_its_site_Å": 0.08, "largest_move_of_a_host_atom_Å": 0.13, "the_cell's_moment_μB": 1, "moment_on_the_guest_μB": 0.25, "highest_filled_orbital": {"eV": -0.21, "percent_on_the_guest": 12}, "lowest_empty_orbital": {"eV": 0.47, "percent_on_the_guest": 8}}, "0": {"nearest_atoms_Å": {"P": [2.42, 2.43, 2.5, 2.5]}, "guest_off_its_site_Å": 0.11, "largest_move_of_a_host_atom_Å": 0.12, "the_cell's_moment_μB": 2, "moment_on_the_guest_μB": 0.37, "highest_filled_orbital": {"eV": 0.01, "percent_on_the_guest": 5}, "lowest_empty_orbital": {"eV": 0.7, "percent_on_the_guest": 19}}, "-1": {"nearest_atoms_Å": {"P": [2.44, 2.44, 2.47, 2.47]}, "guest_off_its_site_Å": 0.03, "largest_move_of_a_host_atom_Å": 0.12, "the_cell's_moment_μB": 1, "moment_on_the_guest_μB": 0.2, "highest_filled_orbital": {"eV": 0.15, "percent_on_the_guest": 10}, "lowest_empty_orbital": {"eV": 1.04, "percent_on_the_guest": 18}}, "-2": {"nearest_atoms_Å": {"P": [2.43, 2.44, 2.46, 2.47]}, "guest_off_its_site_Å": 0.01, "largest_move_of_a_host_atom_Å": 0.12, "the_cell's_moment_μB": 0, "highest_filled_orbital": {"eV": 0.47, "percent_on_the_guest": 16}, "lowest_empty_orbital": {"eV": 2.73, "percent_on_the_guest": 0}}}}}, "structure": {"host": {"relaxed_in": "r²SCAN+rVV10", "relaxed_by": "our DFT code", "cell": {"a": 5.886}, "sites": [["In", "4a", 0, 0, 0], ["P", "4c", 0.25, 0.25, 0.25]], "starting_structure": "a measured one from the Crystallography Open Database"}, "defect_in_r²SCAN+rVV10": {"supercell_vectors_Å": [[-8.829, 0.0, 8.829], [0.0, 8.829, 8.829], [-8.829, 8.829, 0.0]], "the_16_nearest_atoms_from_the_guest_by_charge_Å": {"0": [["P", -1.44, 1.27, -1.45], ["P", 1.46, 1.26, 1.46], ["P", -1.39, -1.47, 1.42], ["P", 1.42, -1.47, -1.4], ["In", -2.93, 2.81, -0.02], ["In", 2.93, 2.81, 0.02], ["In", 0.02, 2.81, 2.93], ["In", -0.02, 2.81, -2.93], ["In", -2.93, -0.07, 2.94], ["In", 2.94, -0.07, -2.93], ["In", -2.91, -2.98, 0.0], ["In", 0.01, -2.98, -2.92], ["In", -2.95, -0.08, -2.95], ["In", 2.93, -2.99, 0.0], ["In", 0.0, -2.99, 2.93], ["In", 2.96, -0.09, 2.96]], "-1": [["P", -1.41, 1.37, -1.41], ["P", 1.41, 1.38, 1.41], ["P", -1.38, -1.48, 1.38], ["P", 1.37, -1.48, -1.39], ["In", -2.89, -0.04, 2.88], ["In", 2.88, -0.04, -2.89], ["In", -2.91, 2.9, -0.05], ["In", 2.91, 0.02, 2.91], ["In", 2.91, 2.9, 0.04], ["In", 0.04, 2.91, 2.91], ["In", -0.05, 2.9, -2.92], ["In", -2.91, 0.02, -2.92], ["In", 2.91, -2.96, -0.02], ["In", -2.92, -2.96, 0.01], ["In", -0.02, -2.96, 2.91], ["In", 0.01, -2.96, -2.93]], "-2": [["P", -1.41, 1.4, -1.38], ["P", 1.38, 1.41, 1.4], ["P", 1.41, -1.4, -1.41], ["P", -1.43, -1.39, 1.42], ["In", 2.89, -2.89, -0.05], ["In", 2.89, 0.07, 2.91], ["In", 0.04, -2.9, -2.9], ["In", -2.91, 0.06, -2.88], ["In", -0.06, 2.91, -2.89], ["In", -0.07, -2.89, 2.91], ["In", 2.89, 2.91, 0.06], ["In", -2.92, -2.9, 0.06], ["In", 2.91, -0.03, -2.91], ["In", 0.03, 2.91, 2.91], ["In", -2.92, 2.91, -0.04], ["In", -2.93, -0.03, 2.92]]}}}, "notes": {"on all the methods": ["Charges from +2 to −2 were calculated, in a supercell of 54 atoms whose images lie 12.5 Å apart. There, at one mean-value k-point, away from Γ, VASP relaxed 44 defect structures with PBEsol, and then, with r²SCAN+rVV10, the best at each charge that the defect held. A relaxation stops, often at its first step in the second functional, once it is predicted to gain under 4 meV more in the first or 8 meV in the second (16 after its first step), and that gain is counted. One that runs out of steps may have up to 50 meV left. The size correction (after Kumagai and Oba) uses a static permittivity of 12.5. Of the structures in PBEsol, 28 began from random distortions, at charges of +2, +1, 0, −1 and −2. Where PBEsol left other forms near the best there, the lowest few were relaxed in r²SCAN+rVV10 too. That stage found no clearly lower state that is counted.", "An electron that might trap itself beside it wasn't sought.", "Only the nearest neighbours are listed, so longer bonds may be left out.", "Every value leaves out spin–orbit coupling, which in r²SCAN+rVV10 narrows the host's gap by 0.03 eV (3%). It is strong in the 5d shell of Au, so any level or spin that involves that shell is less sure.", "The host was relaxed with its symmetry kept. On a coarser k-mesh that both codes took, VASP's gap with the supercell's PAW files differs from our DFT code's in HSE06 by −0.004 eV (−0.2%), and in DD-RSH-CAM by −0.016 eV (−1.1%).", "DD-RSH-CAM's share of exact exchange comes from the electronic permittivity in r²SCAN, and wasn't made self-consistent. Fitted to the screening in the random-phase approximation on r²SCAN's bands, its inverse range is 1.20 Å⁻¹.", "The search can still miss a lower structure. In 91 settled defects of a random sample, twelve further random starting structures at each charge that they held lowered the least energy at some Fermi level by over 0.1 eV in 11, in r²SCAN's first supercell. The median of those falls was 0.4 eV (17% of the gap), and the largest 1.9 eV. Counting unstable charges too, 27 of 424 states fell by over 0.1 eV. This record's values include no such further random structures.", "To scale any error here, 0.1 eV is 7.1% of this crystal's gap in HSE06. The tests and other runs of ours that the methods' notes cite mostly used earlier builds of the programs."], "on r²SCAN+rVV10": ["Aligned by the mean electrostatic potential, HSE06's valence-band top lies 0.24 eV below r²SCAN+rVV10's, and its conduction-band bottom 0.12 eV above r²SCAN+rVV10's, whose gap is 1.06 eV with the supercell's settings. Unless it is said below, a deep level stays put while those edges move, so its depth changes by that edge's shift.", "With r²SCAN+rVV10, VASP also relaxed the states that are stable or nearly so in a larger supercell, of 128 atoms whose images lie 16.6 Å apart, and corrected them likewise. That changed their energies by +0.18 eV at +1, +0.14 eV at 0, +0.15 eV at −1 and 0.00 eV at −2. In that cell they and the perfect crystal were last relaxed with four k-points in place of one, which by itself changed their energies by up to 0.06 eV, except that a state with a trapped or a widely spread carrier kept one, and takes that change from a state without it. The results include those changes, while the structures and the relaxation that follows a capture are the first cell's. Any other charge takes the change of the nearest one that was repeated. Counting from the valence-band top, the first cell alone gave (0/−1) at 0.54 eV; (−1/−2) at 1.13 eV. A still larger cell might move (−1/−2) and the formation energy by up to as much again, either way.", "No positive state was found to be stable in the gap (though the crossing (+1/0) lies only 0.23 eV inside the valence band).", "At a charge of 0, with two unpaired electrons and 52% of the atoms' spin on one Au and two P, it has 4 P at 2.41 to 2.48 Å, where In had 4 P at 2.55 Å. At a charge of −1, with one unpaired electron and 61% of the atoms' spin on one Au and two P, it has 4 P at 2.42 to 2.45 Å, where In had 4 P at 2.55 Å. At a charge of −2, it has 4 P at 2.42 to 2.45 Å, where In had 4 P at 2.55 Å.", "At a charge of 0 the defect can capture an electron from the conduction-band bottom, which frees 0.86 eV. The atoms then move, by 2.7 amu^½ Å in mass-weighted distance, and give 0.16 eV to phonons. Of that relaxation, 0.04 eV is the correction for the cell's size, mostly for the ions' polarisation beyond it. The motion and its forces are only those within the cell. By the forces that set off that motion, the phonons' mean energy is 24 meV. Any error in HSE06's gap passes into these energies. This isn't the light of a transition within Au's own d or f shells, which wasn't calculated. In our tests of an earlier version of this method in GaN, emission peaks were 0.15 to 0.9 eV too low, or 4 to 26% of its gap. In r²SCAN+rVV10 a larger supercell with four k-points makes the relaxation energy 38% lower. With those four the defect's level is a partly filled band, which can hide a real Jahn–Teller distortion, so that cell's value may itself be too low. Neither cell's value is known to be right. This capture's own is the first cell's, so it and the distance, Huang–Rhys factor, barrier and emission that go with it can't be trusted. The zero-phonon line doesn't depend on it.", "Where Au has a partly filled d or f shell, its levels are less sure, since r²SCAN misplaces such a shell.", "These numbers aren't settled, and are only for information. With the Fermi level at the valence-band top, the formation energy came out at 2.37 eV at a charge of +2 and 2.23 eV at +1.", "The chemical potentials rest on energies at 0 K in r²SCAN+rVV10, by our DFT code, of the elements, the host and any competing phases, each relaxed within its symmetry and searched for lower magnetic states in small cells. Those phases were picked from lists of known and predicted crystals by earlier calculations and learned potentials' estimates, so one may have been missed. Unmeasured cells that seem to be only the host with a little of the guest weren't counted.", "The potentials depend on a compound of which our lists have no measured structure. If it isn't really so stable, the defect would usually cost less."], "on HSE06": ["Our DFT code then relaxed the perfect cell and six of the defect's structures in HSE06, on the same lattice but without dispersion forces. The perfect cell's atoms hardly moved. The valence-band top is the perfect cell's highest level, moved by HSE06's step from its k-point to the true top, and the gap of 1.4 eV is HSE06's by our DFT code.", "A carrier is widely spread in the hybrid. In so small a cell such a hole's exchange with itself and the size correction tend to make its level too deep, and it may really be shallow. The levels beside a charge of +1 aren't settled.", "A charge of +1 isn't counted, since its last carriers are probably the band's own, which only so small a cell holds near the defect.", "At each structure's end our DFT code searched for a lower electronic state, with the net spin free. The atoms were held in that search, so it can miss a state that is lower only once they have moved. For the states that count it found none more than 0.03 eV lower.", "At a charge of +1 the defect was also relaxed from this hybrid's state at a charge of 0, with a further hole put on another P nearby, which gave no clearly lower state with that hole trapped.", "With r²SCAN+rVV10, VASP also relaxed the states that are stable or nearly so in a larger supercell, of 128 atoms whose images lie 16.6 Å apart, and corrected them likewise. That changed their energies by +0.18 eV at +1, +0.14 eV at 0, +0.15 eV at −1 and 0.00 eV at −2. In that cell they and the perfect crystal were last relaxed with four k-points in place of one, which by itself changed their energies by up to 0.06 eV, except that a state with a trapped or a widely spread carrier kept one, and takes that change from a state without it. HSE06 wasn't run in that cell, and its energies at those charges are given the same changes. A still larger cell might move a level by up to as much again, either way. Any other charge takes the change of the nearest one that was repeated.", "As the Fermi level rises through the gap, the defect's charge seems to go from +1 to 0, then −1, then −2. (+1/0) isn't settled, and came out 0.02 eV above the valence-band top and 1.40 eV below the conduction-band bottom. (0/−1) lies 0.46 eV above the valence-band top and 0.95 eV below the conduction-band bottom. (−1/−2) lies 0.88 eV above the valence-band top and 0.54 eV below the conduction-band bottom.", "Counting from the valence-band top, the study from r²SCAN+rVV10's energies, in the same gap, has (0/−1) at 0.55 eV; (−1/−2) at 0.97 eV.", "At a charge of 0, with two unpaired electrons and 60% of the atoms' spin on one Au and three P, it has 4 P at 2.42 to 2.50 Å, where In had 4 P at 2.55 Å. At a charge of +1, with one unpaired electron and 60% of the atoms' spin on one Au and three P, it has 4 P at 2.41 to 2.47 Å, where In had 4 P at 2.55 Å. At a charge of −1, with one unpaired electron and 61% of the atoms' spin on one Au and two P, it has 4 P at 2.44 to 2.46 Å, where In had 4 P at 2.55 Å. At a charge of −2, it has 4 P at 2.43 to 2.46 Å, where In had 4 P at 2.55 Å.", "The defect's own relaxation in HSE06 gained 0.01 eV at +2, 0.01 eV at +1, 0.01 eV at 0, 0.01 eV at −1 and 0.01 eV at −2. At a charge of +1 a carrier has a wide orbital, which in so small a cell gains up to 0.10 eV too much by exchange with itself, so it may be bound that much less.", "At a charge of −2 the defect can capture a hole from the valence-band top, which frees 0.88 eV. The atoms then move, by 2.1 amu^½ Å in mass-weighted distance, and give 0.13 eV to phonons, so the emission peaks at 0.74 eV. Of that relaxation, 0.03 eV is the correction for the cell's size, mostly for the ions' polarisation beyond it. The motion and its forces are only those within the cell. By the forces that set off that motion, the phonons' mean energy is 24 meV, and so the Huang–Rhys factor is 5.5. That makes the band 0.13 eV wide at half its height in the cold, and 0.20 eV at 300 K. The two states' parabolas cross 1.0 eV up, which is the classical barrier to capture without light. Any error in HSE06's gap passes into these energies. Stiff modes rule the phonons' mean energy, so the Huang–Rhys factor is a lower bound. This isn't the light of a transition within Au's own d or f shells, which wasn't calculated. This hybrid's light, as it's calculated here, wasn't checked against measurement.", "Where Au has a partly filled d or f shell, its levels are less sure, since its starting structures and spins come from semilocal functionals, and a hybrid too can misplace such a shell.", "The search can miss holes that are trapped on separate anions, and the hybrid was given a further start for them only where its notes say so, on one choice of atoms. So a state with several holes may lie lower than any here, by some tenths of an eV or more, which would move or add levels on the valence band's side.", "A further hole began with its spin parallel to the others. "], "on DD-RSH-CAM": ["Our DFT code then relaxed the perfect cell and six of the defect's structures in DD-RSH-CAM, on the same lattice but without dispersion forces. The perfect cell's atoms hardly moved. The valence-band top is the perfect cell's highest level, moved by DD-RSH-CAM's step from its k-point to the true top, and the gap of 1.5 eV is DD-RSH-CAM's by our DFT code. DD-RSH-CAM's share of exact exchange falls from 100% at short range to 10% at long range, which is the inverse of the crystal's electronic permittivity, and is half way between at 0.4 Å.", "A carrier is widely spread in the hybrid. In so small a cell such a hole's exchange with itself and the size correction tend to make its level too deep, and it may really be shallow. The levels beside a charge of +1 aren't settled.", "A charge of +1 isn't counted, since its last carriers are probably the band's own, which only so small a cell holds near the defect.", "At each structure's end our DFT code searched for a lower electronic state, with the net spin free. The atoms were held in that search, so it can miss a state that is lower only once they have moved. For the states that count it found none more than 0.03 eV lower.", "At a charge of +1 the defect was also relaxed from this hybrid's state at a charge of 0, with a further hole put on another P nearby, which gave no clearly lower state with that hole trapped.", "With r²SCAN+rVV10, VASP also relaxed the states that are stable or nearly so in a larger supercell, of 128 atoms whose images lie 16.6 Å apart, and corrected them likewise. That changed their energies by +0.18 eV at +1, +0.14 eV at 0, +0.15 eV at −1 and 0.00 eV at −2. In that cell they and the perfect crystal were last relaxed with four k-points in place of one, which by itself changed their energies by up to 0.06 eV, except that a state with a trapped or a widely spread carrier kept one, and takes that change from a state without it. DD-RSH-CAM wasn't run in that cell, and its energies at those charges are given the same changes. A still larger cell might move a level by up to as much again, either way. Any other charge takes the change of the nearest one that was repeated.", "As the Fermi level rises through the gap, the defect's charge seems to go from +1 to 0, then −1, then −2. (+1/0) isn't settled, and came out 0.09 eV above the valence-band top and 1.37 eV below the conduction-band bottom. (0/−1) lies 0.52 eV above the valence-band top and 0.93 eV below the conduction-band bottom. (−1/−2) lies 0.92 eV above the valence-band top and 0.53 eV below the conduction-band bottom.", "Counting from the valence-band top, the study from r²SCAN+rVV10's energies, in HSE06's gap of 1.4 eV, has (0/−1) at 0.55 eV; (−1/−2) at 0.97 eV. That puts (0/−1) 0.86 eV and (−1/−2) 0.44 eV below HSE06's conduction-band bottom.", "At a charge of 0, with two unpaired electrons and 59% of the atoms' spin on one Au and three P, it has 4 P at 2.42 to 2.50 Å, where In had 4 P at 2.55 Å. At a charge of +1, with one unpaired electron and 59% of the atoms' spin on one Au and three P, it has 4 P at 2.41 to 2.48 Å, where In had 4 P at 2.55 Å. At a charge of −1, with one unpaired electron and 61% of the atoms' spin on two P and one Au, it has 4 P at 2.44 to 2.47 Å, where In had 4 P at 2.55 Å. At a charge of −2, it has 4 P at 2.43 to 2.47 Å, where In had 4 P at 2.55 Å.", "The defect's own relaxation in DD-RSH-CAM gained 0.01 eV at +2, 0.01 eV at +1, 0.02 eV at 0, 0.01 eV at −1 and 0.01 eV at −2. At a charge of +1 a carrier has a wide orbital, which in so small a cell gains up to 0.17 eV too much by exchange with itself, so it may be bound that much less.", "At a charge of −2 the defect can capture a hole from the valence-band top, which frees 0.92 eV. The atoms then move, by 2.1 amu^½ Å in mass-weighted distance, and give 0.13 eV to phonons, so the emission peaks at 0.79 eV. Of that relaxation, 0.03 eV is the correction for the cell's size, mostly for the ions' polarisation beyond it. The motion and its forces are only those within the cell. By the forces that set off that motion, the phonons' mean energy is 24 meV, and so the Huang–Rhys factor is 5.5. That makes the band 0.13 eV wide at half its height in the cold, and 0.20 eV at 300 K. The two states' parabolas cross 1.2 eV up, which is the classical barrier to capture without light. Any error in DD-RSH-CAM's gap passes into these energies. Stiff modes rule the phonons' mean energy, so the Huang–Rhys factor is a lower bound. This isn't the light of a transition within Au's own d or f shells, which wasn't calculated. This hybrid's light, as it's calculated here, wasn't checked against measurement.", "Where Au has a partly filled d or f shell, its levels are less sure, since its starting structures and spins come from semilocal functionals, and a hybrid too can misplace such a shell.", "The search can miss holes that are trapped on separate anions, and the hybrid was given a further start for them only where its notes say so, on one choice of atoms. So a state with several holes may lie lower than any here, by some tenths of an eV or more, which would move or add levels on the valence band's side.", "A further hole began with its spin parallel to the others. "]}, "run_times": ["HSE06 single point, with a search for lower states, in our DFT code, 2 runs (54 atoms): 14 s each on one H200.", "HSE06 relaxation, with a search for lower states, in our DFT code, 6 runs (54 atoms): 12 to 36 s each on one H200.", "HSE06 band edges of the host in our DFT code (2 atoms): 4 s on 16 vCPUs (AMD EPYC).", "DD-RSH-CAM single point, with a search for lower states, in our DFT code, 2 runs (54 atoms): 20 to 26 s each on one H200.", "DD-RSH-CAM relaxation, with a search for lower states, in our DFT code, 6 runs (54 atoms): 10 to 56 s each on one H200.", "DD-RSH-CAM band edges of the host in our DFT code (2 atoms): 5 s on 16 vCPUs (AMD EPYC).", "HSE06 relaxation, with a search for lower states, in our DFT code, 2 runs (54 atoms): 1,036 to 4,108 s each on 8 vCPUs (Intel Xeon).", "DD-RSH-CAM relaxation, with a search for lower states, in our DFT code, 2 runs (54 atoms): 857 to 4,842 s each on 8 vCPUs (AMD EPYC, Intel Xeon).", "HSE06 single point of a reference in our DFT code, 2 runs (1 atoms): 9 to 15 s each on 8 vCPUs (AMD EPYC).", "r²SCAN+rVV10 single point, with a search for lower states, in our DFT code, 4 runs (54 atoms): 35 to 274 s each on 8 vCPUs (AMD EPYC).", "r²SCAN+rVV10 single point of a reference in our DFT code, 2 runs (1 atoms): 3 to 5 s each on 8 vCPUs (AMD EPYC).", "G₀W₀ of the host in our DFT code (2 atoms): 6 s on 16 vCPUs (AMD EPYC).", "G₀W₀ of a doped supercell in our DFT code (54 atoms): 178 s on 16 vCPUs (AMD EPYC)."]}